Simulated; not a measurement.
{"formula": "MoCrB2", "space_group": "Amm2", "property": "altermagnetism and spin splitting", "method": {"name": "r²SCAN", "program": "dft", "known_error": "Its classing of a given order agreed with a second analysis for all 137 antiferromagnets in our tests, so it is as sure as the calculated order and structure."}, "notes": ["The remaining notes are on the crystal's structure and ground state.", "r²SCAN puts the magnetic metals Cr, Fe and Co too low in energy beside many of their compounds, so one that has been made can seem unstable, most of all where that element is among its competing phases.", "r²SCAN can give a metal moments that are too large, or that the real one lacks, and can choose the wrong order."], "caution": "The crystal's structure or ground state is in some doubt; see the notes after the results.", "structure": {"cell": {"a": 3.013, "b": 3.089, "c": 8.164}, "sites": [["Mo", "2a", 0, 0, 0], ["Cr", "2b", 0.5, 0, 0.2887], ["B", "2a", 0, 0, 0.7121], ["B", "2b", 0.5, 0, 0.5883]], "relaxed_in": "r²SCAN", "starting_structure": "a calculated one from the Materials Project"}, "values": {"is_altermagnet": false, "largest_spin_moment_within_a_sphere_μB": 1.48}, "ground_state": {"method": "r²SCAN", "program": "dft", "energy_above_hull_meV_per_atom": 34, "magnetic_order": "antiferromagnetic"}, "notes_on_the_results": {"notes": ["In the calculated order, spins are opposed in all of the Cr–Cr pairs at 3.01 Å and in half at 3.09 Å. The real crystal's pattern can be another.", "It isn't an altermagnet, since a translation takes one spin's atoms to the other's, which makes the two spins' bands the same at every k-point. None of the orders that were searched is one.", "The remaining notes are on the crystal's structure and ground state.", "In its magnetic order, a distortion shifts atoms by up to 0.01 Å, which is averaged out in the structure that is given."]}}